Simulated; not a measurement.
{"formula": "Y2Ag15Zn2", "space_group": "R-3m", "property": "relaxed structure and formation energy", "method": {"name": "r²SCAN", "program": "dft", "known_error": "On alloys and other crystals with few anions or none in our tests, it missed measured formation enthalpies by 0.05 eV per atom and volumes by 1.5% on average. Its competing phases and elements may have used any of our builds. Put on one zero, their energies agreed within 0.13 meV per atom in nine of ten, but about one magnetic run in fifty ended in another state."}, "notes": ["A learned potential took the relaxation's first steps, and DFT finished it. No distortion of lower symmetry was looked for, except any that an order of spins or orbitals brings, so the crystal may be unstable against one.", "The hull is built from a list of measured and predicted phases of these elements, in the same method. Most of those were relaxed by a learned potential and then loosely by DFT, which in a few left the potential's cell as it was.", "In our tests the cohesive energies of 22 transition metals missed by 0.4 eV per atom on average, and a compound carries its elements' errors in proportion.", "The states at the Fermi level are averaged over about 0.1 eV.", "A label such as Ag1 counts that element's sites, in the structure's order.", "The formation energy is relative to hcp Y (ferromagnetic in r²SCAN, unlike the real metal; the moments lower that metal by about 40 meV per Y atom), fcc Ag and hcp Zn.", "Our list of phases has no other structure of this formula, so none was compared."], "structure": {"cell": {"a": 9.44, "c": 14.065}, "sites": [["Y", "6c", 0, 0, 0.3451], ["Ag", "9d", 0.5, 0, 0.5], ["Ag", "18f", 0.3033, 0, 0], ["Ag", "18h", 0.1644, 0.8356, 0.4841], ["Zn", "6c", 0, 0, 0.0989]], "relaxed_in": "r²SCAN", "before_relaxation": {"source": "a guess, made by putting other elements into a known structure and scaling its cell", "space_group": "R-3m", "cell": {"a": 9.518, "c": 13.974}, "sites": [["Y", "6c", 0, 0, 0.3472], ["Ag", "9d", 0.5, 0, 0.5], ["Ag", "18f", 0.2991, 0, 0], ["Ag", "18h", 0.166, 0.834, 0.4869], ["Zn", "6c", 0, 0, 0.1018]]}}, "values": {"formation_energy_eV_per_atom": -0.038, "energy_above_hull_meV_per_atom": 107, "cohesive_energy_eV_per_atom": 2.89, "band_gap_eV": 0.0, "states_at_fermi_level_per_eV_per_atom": 0.47, "unenhanced_sommerfeld_coefficient_mJ_per_K2_per_mol_of_atoms": 1.12, "density_g_per_cm3": 8.84, "volume_Å3_per_atom": 19.04, "magnetic_order": "none", "dimensions_of_bonding": 3, "is_polar": false, "nearest_neighbours_Å": {"Ag–Ag": 2.72, "Zn–Zn": 2.78, "Y–Ag": 3.3}, "neighbours": {"Y": "18 Ag at 3.30 to 3.70 Å and 1 Zn at 3.46 Å", "Ag1": "8 Ag (4 at 2.75 and 4 at 2.76 Å), 2 Zn at 2.89 Å and 2 Y at 3.70 Å [icosahedron]", "Ag2": "8 Ag at 2.76 to 2.95 Å, 2 Zn at 3.18 Å and 2 Y at 3.30 Å", "Ag3": "8 Ag at 2.72 to 2.95 Å, 1 Zn at 3.00 Å and 3 Y (1 at 3.32, 1 at 3.59 and 1 at 3.60 Å) [distorted icosahedron]", "Zn": "1 Zn at 2.78 Å, 12 Ag (3 at 2.89, 3 at 3.00 and 6 at 3.18 Å) and 1 Y at 3.46 Å"}, "lowest_mixture_of_other_formulas": [{"formula": "Ag", "share_of_atoms": 0.521}, {"formula": "Y2Ag4Zn3", "space_group": "Fmmm", "share_of_atoms": 0.316, "formation_energy_eV_per_atom": -0.333, "structure_is_from": "Alexandria"}, {"formula": "Y14Ag51", "space_group": "P-6", "share_of_atoms": 0.163, "formation_energy_eV_per_atom": -0.239, "structure_is_from": "the Materials Project"}], "energy_above_that_mixture_meV_per_atom": 107}, "notes_on_the_results": {"notes": ["No lower state came from starting with parallel or opposed spins."]}, "run_times": {"relaxation_and_ground_state": ["The learned potential PET-MAD, first guess at the structure, which DFT may not use (19 atoms): 19 s on 4 vCPUs (AMD EPYC).", "r²SCAN single point, 3 runs (19 atoms): from 21 s (108 k-points, light settings) to 41 s (32 k-points, spin-polarised) on 4 vCPUs (Intel Xeon), summing to 86 s.", "r²SCAN single point, 9 runs: from 15 s (19 atoms, 108 k-points, spin-polarised, light settings) to 84 s (38 atoms, 4×4×4 k-mesh, spin-polarised, light settings) on 16 vCPUs (Intel Xeon), summing to 6.4 min.", "r²SCAN relaxation, 2 runs (19 atoms, 5 steps): 13 s (112 k-points) and 37 s (7×7×7 k-mesh) on 16 vCPUs (Intel Xeon).", "r²SCAN single point with band energies (19 atoms, 175 k-points, bands at 101 k-points): 32 s on 16 vCPUs (Intel Xeon).", "Together these used 2.2 vCPU-hours."]}}